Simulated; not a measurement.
{"case": "Ga in place of Si at the interface of C49-TiSi₂(021) on Si(110)", "method": "The results below are calculated by density functional theory, and not measured. Each follows the name of its functional. The learned potential PET-MAD relaxed 305 starting structures. From its lowest and displacements of the best, r²SCAN in our DFT code (PAW, 500 eV, Gaussian smearing of 0.1 eV) relaxed 30 to 0.02 eV/Å on a shifted 3×3 k-mesh, and gave the listed sites' values on 5×5. The slab has a dipole correction. Its two ends are held, at the distance that PET-MAD's relaxation or else the clean cell gave, unless r²SCAN's stress across it was over 0.3 GPa and so reset that. HSE06, also in our DFT code, ran on the whole cell at r²SCAN's structures. Its value is its difference from r²SCAN on 3×3, added to r²SCAN's. Taking that on 2×2 instead moves the energies and shifts that are given by up to 0.02 eV. For 5 of HSE06's sites our DFT code warned that a state with a gap or unpaired electrons might lie lower, which wasn't pursued. Band edges are the bulk crystal's in the same functional, placed in the cell by the potential at its atoms. For the lower density, only each region's lowest site, and any undistorted rival of a distorted one, were relaxed again by r²SCAN in a wider cell, with spin where they had it and values on 2×3. The meshes leave a change of under about 0.03 eV between the densities unresolved. A site has spin only where a moment is given. Nothing has spin–orbit coupling.", "check_against_measurements": "This method failed its check against measurements: r²SCAN missed 14 segregation and partition energies at silicides and germanides by 0.46 eV (root mean square), against 0.28 eV for guessing zero, though nearly all of those rest on one study each and about half weren't at equilibrium. Its shifts at the lowest site missed 22 measured changes in the effective barrier, mostly at unknown densities of dopant, by 0.26 eV, against 0.29 eV for guessing no change, and had the right sign for only 11 of the 15 that were 0.1 eV or more. No measurement tested the segregation energy from the semiconductor's interior, which site is lowest, the barriers themselves, or any value in HSE06 or at the lower density.", "numerical_checks": "In 24 cases at contacts, r²SCAN single points in VASP came within 0.08 eV of our DFT code's for one segregation energy each and any shift, and a finer k-mesh moved those by up to 0.04 eV. A longer search found no lower site for that energy but for a form of Se in Si that only a dense sheet can take. A slab thinner by a fifth moved four dopants' energies at one contact by up to 0.07 eV from the semiconductor's interior and 0.13 eV from the metal's.", "limits": "This is one ordered interface at 0 K, with one dopant atom in each cell. It has no steps, dislocations, vacancies, clusters or second phases, which can dominate a real sample, and nothing tests whether so much of the dopant would dissolve.", "interface": "Calculated figures here are r²SCAN's, unless another method is named. C49-TiSi₂ (space group Cmcm, with a = 3.53, b = 13.52 and c = 3.57 Å before straining) is laid with its (021) face on Si(110), and its [−1 0 0] direction along the semiconductor's [0 0 1]. The semiconductor has r²SCAN's own lattice, and the contact is strained to fit it, by +2.9% along that direction and +0.8% across it. That leaves it under a mean tension of 3.5 GPa, which a relaxed film lacks. That stress lowers a dopant's energy inside the contact by about 0.11 eV for each 5 Å³ that it adds, and does the opposite for one that shrinks the crystal. This orientation was picked because it fits a small cell, and needn't be the one in which a real film grows. The Si ends in a plane of 8 Si. The next plane has 1 Si, and the one over it 3 Si. The bonds from the semiconductor to the contact, up to 1.2 times the sum of the covalent radii, are 12 Si–Ti of 2.58 to 3.14 Å and 5 Si–Si of 2.30 to 2.45 Å. The slab has 29 Å of the semiconductor under 16 Å of the contact. The contact's far face is held on the strained crystal's sites, and is bare. Hydrogen closes every bond of the semiconductor's far face. The learned potential PET-MAD searched over where each crystal ends and how the two lie, with single atoms of Ti and Si added or removed, and r²SCAN relaxed 10 of its lowest structures. The lowest of those was taken. Short anneals with that potential then found no lower arrangement of the same atoms. The search may have missed a lower structure, and kept only abrupt ones, so any mixing or further reaction of the two crystals is left out. The structure wasn't compared with a measured one.", "definitions": "The segregation energy is that of the cell with Ga on the lowest site found at the interface, less that with it on the lowest found in one side's interior, both in place of Si. It is negative where the dopant prefers the interface, which reaches from about 4.9 Å under the boundary to 3.2 Å over it. The boundary is the height at which Si, below, meets C49-TiSi₂. The energies in sites count from that lowest site at the interface. Every cell is neutral and has one dopant, so in an interior too the dopants form a sheet. Its carriers can pass to the other side, 1 to 2 nm away, so that reference isn't a bulk crystal's at a set Fermi level. The shift is the doped cell's barrier for electrons less the clean cell's, from the electrostatic potential at the deep atoms of each side, so that it includes any band bending in the first 1 to 2 nm. The barrier for holes changes by as much the other way. A barrier lies between the Fermi level and a band edge of bulk Si, and is negative where the Fermi level is in that band. Ga was also tried in place of Ti or as an interstitial, with DFT only where the potential put that near the lowest. Sites that replace different atoms are compared at the chemical potentials that the crystals Si and TiSi₂ set.", "warnings": ["In r²SCAN the fit leaves C49-TiSi₂ under a mean tension of 3.5 GPa, which can move a misfitting dopant's energy there by tenths of an eV from a relaxed film's.", "Some of these results are doubtful; see the notes after them."], "dopant_density_in_1e14_per_cm2": 1.19, "segregation_energy_eV": {"from the interior of Si": {"r2SCAN": -0.98, "HSE06": -1.21}, "from the interior of C49-TiSi₂": {"r2SCAN": -0.24, "HSE06": -0.28}}, "electron_barrier_shift_eV": {"r2SCAN": 0.11, "HSE06": 0.13}, "lowest_site_at_the_interface": {"relaxed_in": "r2SCAN", "place": "the first atomic layer of Si", "sort": "in place of Si", "height_over_the_boundary_A": -0.8, "neighbours": "4 Si at 2.39 to 2.51 Å and 2 Ti at 2.95 to 2.97 Å", "replaces_atom": 137}, "partition_energy_eV": {"inside C49-TiSi₂ less inside Si": {"r2SCAN": -0.75, "HSE06": -0.92}}, "barriers_eV": {"r2SCAN": {"clean": {"for electrons": 0.41, "for holes": 0.37}, "doped": {"for electrons": 0.52, "for holes": 0.26}}, "HSE06": {"clean": {"for electrons": 0.56, "for holes": 0.59}, "doped": {"for electrons": 0.69, "for holes": 0.46}}}, "at_a_lower_density_in_r2SCAN": {"dopant_density_in_1e14_per_cm2": 0.6, "segregation_energy_eV": {"from the interior of Si": -0.96, "from the interior of C49-TiSi₂": -0.25}, "electron_barrier_shift_eV": 0.06, "neighbours_at_the_interface": "4 Si at 2.39 to 2.50 Å and 2 Ti at 2.94 to 2.96 Å"}, "sites": [{"relaxed_in": "r2SCAN", "place": "the interior of Si", "sort": "in place of Si", "height_over_the_boundary_A": -16.2, "neighbours": "4 Si at 2.38 to 2.40 Å", "replaces_atom": 59, "counts_as_the_interface": false, "energy_eV": {"r2SCAN": 0.98, "HSE06": 1.21}, "raises_the_upper_ends_levels_against_the_lowers_by_eV": {"r2SCAN": -0.47}}, {"relaxed_in": "r2SCAN", "place": "the fifth atomic layer of Si", "sort": "in place of Si", "height_over_the_boundary_A": -8.5, "neighbours": "4 Si at 2.38 to 2.40 Å", "replaces_atom": 67, "counts_as_the_interface": false, "energy_eV": {"r2SCAN": 0.85}, "raises_the_upper_ends_levels_against_the_lowers_by_eV": {"r2SCAN": -0.41}}, {"relaxed_in": "r2SCAN", "place": "the third atomic layer of Si", "sort": "in place of Si", "height_over_the_boundary_A": -4.6, "neighbours": "4 Si at 2.38 to 2.43 Å", "replaces_atom": 113, "counts_as_the_interface": true, "energy_eV": {"r2SCAN": 0.65, "HSE06": 0.76}, "electron_barrier_shift_eV": {"r2SCAN": 0.37, "HSE06": 0.53}}, {"relaxed_in": "r2SCAN", "place": "the first atomic layer of Si", "sort": "in place of Si", "height_over_the_boundary_A": -1.0, "neighbours": "4 Si at 2.38 to 2.84 Å and 1 Ti at 2.93 Å", "replaces_atom": 130, "counts_as_the_interface": true, "energy_eV": {"r2SCAN": 0.12}, "electron_barrier_shift_eV": {"r2SCAN": 0.01}}, {"relaxed_in": "r2SCAN", "place": "the first atomic layer of Si", "sort": "in place of Si", "height_over_the_boundary_A": -0.9, "neighbours": "4 Si at 2.39 to 2.46 Å and 1 Ti at 2.92 Å", "replaces_atom": 131, "counts_as_the_interface": true, "energy_eV": {"r2SCAN": 0.09, "HSE06": 0.12}, "electron_barrier_shift_eV": {"r2SCAN": 0.1, "HSE06": 0.14}}, {"relaxed_in": "r2SCAN", "place": "the first atomic layer of Si", "sort": "in place of Si", "height_over_the_boundary_A": -0.8, "neighbours": "4 Si at 2.39 to 2.51 Å and 2 Ti at 2.95 to 2.97 Å", "replaces_atom": 137, "counts_as_the_interface": true, "energy_eV": {"r2SCAN": 0.0, "HSE06": 0.0}, "electron_barrier_shift_eV": {"r2SCAN": 0.11, "HSE06": 0.13}}, {"relaxed_in": "r2SCAN", "place": "the first atomic layer of Si", "sort": "in place of Si", "height_over_the_boundary_A": -0.7, "neighbours": "3 Si at 2.39 to 2.53 Å and 1 Ti at 2.71 Å", "replaces_atom": 124, "counts_as_the_interface": true, "energy_eV": {"r2SCAN": 0.18}, "electron_barrier_shift_eV": {"r2SCAN": 0.01}}, {"relaxed_in": "r2SCAN", "place": "the interior of C49-TiSi₂", "sort": "in place of Si", "height_over_the_boundary_A": 8.6, "neighbours": "4 Si at 2.56 to 2.57 Å and 4 Ti at 2.69 to 2.75 Å", "replaces_atom": 198, "counts_as_the_interface": false, "energy_eV": {"r2SCAN": 0.24, "HSE06": 0.28}}, {"relaxed_in": "r2SCAN", "place": "the interior of C49-TiSi₂", "sort": "in place of Si", "height_over_the_boundary_A": 9.1, "neighbours": "2 Si at 2.43 to 2.44 Å and 6 Ti at 2.62 to 2.97 Å", "replaces_atom": 197, "counts_as_the_interface": false, "energy_eV": {"r2SCAN": 0.27}}], "change_in_an_electrons_potential_energy": {"about": "In r²SCAN, with the dopant on that lowest site: the median over the other atoms in slices of 4 Å, against the deep atoms of Si.", "height_over_the_boundary_A": [-30, -27, -22, -17, -13, -9, -6, -2, 2, 6, 10, 14, 16], "eV": [0.0, 0.0, 0.0, 0.0, 0.0, 0.0, 0.01, -0.01, -0.1, -0.1, -0.11, -0.11, -0.11]}, "structures": {"about": "Cartesian positions in Å, both relaxed in r²SCAN. The doped one has the lowest site at the interface, and began from PET-MAD's relaxed structure. Atoms count from 1.", "cell": [[7.6993, 5.4442, 0.0], [-7.6993, 5.4442, 0.0], [0.0, 0.0, 60.3723]], "boundary_z": 37.36, "held_atoms": [1, 2, 3, 4, 13, 14, 15, 16, 25, 26, 27, 28, 37, 38, 39, 40, 49, 50, 51, 52, 53, 54, 55, 56, 190, 191, 193, 194, 208, 209, 211, 212, 226, 227, 229, 230], "clean": ["Si -1.937 8.172 7.717", "Si -3.861 4.068 7.717", "Si 7.688 5.440 9.626", "Si -1.936 6.799 9.626", "Si 1.914 2.717 11.548", "Si -0.011 9.523 11.548", "Si 3.839 5.439 13.472", "Si 1.914 1.356 13.472", "Si -1.936 2.718 15.397", "Si 3.839 4.078 15.397", "Si -0.010 5.439 17.322", "Si 5.764 6.801 17.322", "Si 1.913 2.728 7.717", "Si -0.012 9.512 7.717", "Si 3.838 5.440 9.626", "Si 1.913 1.355 9.626", "Si -1.936 2.718 11.548", "Si 3.838 4.078 11.548", "Si -0.011 5.439 13.473", "Si 5.763 6.801 13.472", "Si 1.914 8.162 15.396", "Si -0.011 4.079 15.397", "Si -3.860 5.440 17.321", "Si 1.914 6.800 17.321", "Si 1.913 8.172 7.717", "Si -0.012 4.067 7.717", "Si -3.861 5.440 9.626", "Si 1.913 6.799 9.626", "Si -1.936 8.162 11.548", "Si -3.861 4.078 11.548", "Si 7.688 5.439 13.471", "Si -1.936 6.801 13.472", "Si 1.914 2.718 15.397", "Si -0.011 9.523 15.396", "Si 3.839 5.439 17.322", "Si 1.914 1.357 17.322", "Si -1.937 2.728 7.717", "Si 3.838 4.068 7.717", "Si -0.011 5.440 9.626", "Si 5.763 6.800 9.626", "Si 1.914 8.162 11.548", "Si -0.011 4.078 11.548", "Si -3.861 5.439 13.472", "Si 1.914 6.801 13.472", "Si -1.935 8.162 15.397", "Si -3.860 4.079 15.397", "Si 7.689 5.440 17.320", "Si -1.935 6.801 17.322", "H -1.936 7.305 6.500", "H -3.862 4.935 6.500", "H 1.913 1.861 6.501", "H -0.012 10.379 6.500", "H 1.913 7.305 6.500", "H -0.012 4.935 6.501", "H -1.936 1.861 6.501", "H 3.838 4.935 6.501", "Si 1.914 8.162 19.245", "Si -0.010 4.079 19.248", "Si -3.860 5.440 21.171", "Si 1.915 6.800 21.169", "Si -1.934 8.161 23.096", "Si -3.860 4.079 23.096", "Si 7.689 5.441 25.011", "Si -1.935 6.800 25.022", "Si 1.916 2.719 26.953", "Si -0.009 9.522 26.929", "Si 3.842 5.436 28.877", "Si 1.915 1.363 28.883", "Si -1.944 2.722 30.797", "Si 3.851 4.063 30.800", "Si -1.935 8.162 19.246", "Si -3.860 4.079 19.246", "Si 7.689 5.440 21.167", "Si -1.935 6.800 21.171", "Si 1.915 2.718 23.099", "Si -0.010 9.523 23.089", "Si 3.841 5.439 25.023", "Si 1.915 1.358 25.025", "Si -1.938 2.720 26.947", "Si 3.841 4.078 26.949", "Si -0.011 5.435 28.881", "Si 5.762 6.803 28.871", "Si 1.909 8.163 30.771", "Si -0.017 4.080 30.818", "Si -1.935 2.718 19.246", "Si 3.840 4.079 19.247", "Si -0.010 5.439 21.173", "Si 5.764 6.801 21.171", "Si 1.915 8.162 23.092", "Si -0.010 4.079 23.099", "Si -3.861 5.440 25.021", "Si 1.915 6.799 25.016", "Si -1.934 8.160 26.947", "Si -3.862 4.082 26.947", "Si 7.690 5.448 28.841", "Si -1.933 6.797 28.873", "Si 1.913 2.721 30.821", "Si -0.007 9.532 30.751", "Si 1.915 2.718 19.247", "Si -0.010 9.523 19.244", "Si 3.840 5.439 21.172", "Si 1.915 1.357 21.173", "Si -1.935 2.718 23.096", "Si 3.840 4.078 23.097", "Si -0.010 5.439 25.026", "Si 5.764 6.802 25.021", "Si 1.916 8.160 26.937", "Si -0.010 4.077 26.953", "Si -3.863 5.441 28.875", "Si 1.915 6.795 28.858", "Si -1.920 8.156 30.798", "Si -3.868 4.080 30.800", "Si -0.016 5.416 32.767", "Si -1.931 1.365 32.726", "Si 1.970 8.216 34.485", "Si 0.027 4.072 34.738", "Si -3.828 5.177 36.768", "Si 1.849 7.325 36.621", "Si -3.853 5.446 32.722", "Si 1.914 6.763 32.666", "Si -2.017 8.195 34.639", "Si -3.829 4.114 34.658", "Si 0.054 10.661 36.359", "Si -2.172 6.932 36.632", "Si -0.839 9.582 38.281", "Si 3.836 5.439 32.712", "Si 1.926 1.373 32.760", "Si -1.928 2.738 34.653", "Si 3.776 4.157 34.702", "Si 0.058 5.795 36.368", "Si -1.783 1.261 36.507", "Si -0.927 5.861 38.452", "Si -0.009 0.020 32.652", "Si -1.951 6.802 32.733", "Si 1.923 2.638 34.775", "Si -0.028 9.418 34.446", "Si 3.695 5.748 36.577", "Si -5.761 6.617 36.711", "Si -0.884 2.389 38.343", "Si 3.460 3.811 37.837", "Ti -5.907 4.203 38.712", "Ti -2.708 4.162 39.197", "Si 3.177 4.163 40.140", "Si -0.045 4.115 39.810", "Ti -4.298 4.145 41.910", "Ti -1.010 4.147 42.243", "Si 5.409 4.145 40.952", "Si 4.766 4.153 43.231", "Si 1.624 4.154 42.867", "Si 0.838 9.595 41.258", "Si -0.685 9.585 44.054", "Si -5.241 4.147 44.416", "Ti 1.734 5.842 38.792", "Ti 5.031 5.885 39.145", "Si -4.489 6.006 39.908", "Si -0.051 0.528 39.714", "Ti 3.397 5.990 41.942", "Ti 6.713 5.953 42.242", "Si -2.392 5.982 40.961", "Si -2.950 5.960 43.251", "Si -6.068 5.946 42.853", "Si 0.809 5.967 41.312", "Si -0.700 5.972 44.057", "Si 2.452 5.966 44.427", "Ti 1.697 2.385 38.980", "Ti -2.565 7.814 39.154", "Si 3.210 7.746 39.802", "Si 0.053 7.771 39.653", "Ti -4.312 7.763 41.951", "Ti -0.957 7.783 42.200", "Si -2.394 2.307 40.921", "Si -2.949 2.338 43.232", "Si 1.637 7.789 42.833", "Si 0.769 2.312 41.362", "Si -0.705 2.331 44.064", "Si 2.441 2.332 44.429", "Ti -2.641 4.148 45.071", "Ti 0.670 4.152 45.345", "Si -1.275 9.592 46.350", "Si 3.281 4.152 45.997", "Ti -0.986 4.150 48.174", "Ti 2.315 4.150 48.453", "Si 0.960 9.592 47.187", "Si 0.353 9.594 49.489", "Si 4.948 4.151 49.139", "Si -3.594 4.150 47.578", "Ti 0.708 4.150 51.285", "Ti 3.945 4.150 51.566", "Si -5.113 4.150 50.340", "Si -5.576 4.150 52.676", "Si -1.013 9.594 52.303", "Si -1.942 4.149 50.745", "Si -3.331 4.150 53.500", "Si -0.195 4.150 53.872", "Ti 5.056 5.967 45.069", "Ti 0.673 0.514 45.343", "Si -1.281 5.969 46.355", "Si -4.418 5.962 45.999", "Ti 6.713 5.965 48.174", "Ti -5.383 5.964 48.455", "Si 0.956 5.967 47.187", "Si 0.351 5.966 49.490", "Si -2.754 5.965 49.140", "Si 4.107 5.963 47.577", "Ti 0.708 0.521 51.285", "Ti -3.752 5.963 51.568", "Si 2.586 5.966 50.338", "Si 2.124 5.965 52.676", "Si -1.013 5.965 52.303", "Si 5.756 5.965 50.746", "Si 4.368 5.965 53.500", "Si -0.195 0.521 53.872", "Ti -2.647 7.779 45.061", "Ti 0.677 7.780 45.339", "Si -1.287 2.333 46.361", "Si 3.283 7.781 45.998", "Ti -0.986 7.781 48.173", "Ti 2.317 7.780 48.454", "Si 0.953 2.332 47.187", "Si 0.351 2.336 49.490", "Si -2.751 2.336 49.141", "Si -3.595 7.779 47.579", "Ti 0.707 7.780 51.285", "Ti 3.947 7.779 51.566", "Si 2.587 2.335 50.339", "Si 2.124 2.336 52.676", "Si -1.013 2.336 52.303", "Si -1.943 7.779 50.749", "Si -3.331 7.780 53.500", "Si -0.195 7.780 53.872"], "doped": ["Si -1.937 8.172 7.703", "Si -3.861 4.068 7.703", "Si 7.688 5.440 9.611", "Si -1.936 6.799 9.612", "Si 1.914 2.716 11.535", "Si -0.011 9.522 11.534", "Si 3.839 5.437 13.459", "Si 1.914 1.355 13.460", "Si -1.935 2.715 15.385", "Si 3.840 4.076 15.385", "Si -0.009 5.436 17.311", "Si 5.765 6.798 17.310", "Si 1.913 2.728 7.703", "Si -0.012 9.512 7.703", "Si 3.838 5.440 9.612", "Si 1.913 1.355 9.612", "Si -1.936 2.717 11.535", "Si 3.839 4.077 11.535", "Si -0.010 5.438 13.460", "Si 5.764 6.799 13.459", "Si 1.915 8.159 15.384", "Si -0.010 4.076 15.385", "Si -3.859 5.436 17.310", "Si 1.916 6.798 17.309", "Si 1.913 8.172 7.703", "Si -0.012 4.067 7.703", "Si -3.861 5.440 9.612", "Si 1.913 6.799 9.611", "Si -1.936 8.160 11.535", "Si -3.861 4.077 11.535", "Si 7.689 5.438 13.459", "Si -1.935 6.799 13.459", "Si 1.915 2.715 15.385", "Si -0.010 9.520 15.383", "Si 3.841 5.436 17.310", "Si 1.916 1.354 17.311", "Si -1.937 2.728 7.703", "Si 3.838 4.068 7.703", "Si -0.011 5.440 9.612", "Si 5.763 6.800 9.612", "Si 1.914 8.160 11.534", "Si -0.011 4.078 11.535", "Si -3.860 5.438 13.459", "Si 1.915 6.799 13.459", "Si -1.935 8.159 15.385", "Si -3.859 4.076 15.384", "Si 7.690 5.437 17.308", "Si -1.934 6.798 17.310", "H -1.936 7.305 6.486", "H -3.862 4.935 6.486", "H 1.913 1.861 6.486", "H -0.012 10.379 6.486", "H 1.913 7.305 6.486", "H -0.012 4.935 6.486", "H -1.936 1.861 6.486", "H 3.838 4.935 6.486", "Si 1.916 8.158 19.234", "Si -0.009 4.075 19.237", "Si -3.858 5.435 21.161", "Si 1.917 6.796 21.159", "Si -1.932 8.156 23.087", "Si -3.858 4.074 23.086", "Si 7.692 5.435 25.001", "Si -1.932 6.794 25.013", "Si 1.919 2.712 26.944", "Si -0.006 9.516 26.919", "Si 3.845 5.429 28.864", "Si 1.918 1.356 28.874", "Si -1.943 2.715 30.791", "Si 3.855 4.060 30.789", "Si -1.933 8.158 19.236", "Si -3.859 4.075 19.235", "Si 7.691 5.436 21.156", "Si -1.933 6.796 21.161", "Si 1.917 2.713 23.089", "Si -0.008 9.518 23.079", "Si 3.843 5.433 25.012", "Si 1.918 1.352 25.016", "Si -1.935 2.713 26.939", "Si 3.845 4.071 26.937", "Si -0.007 5.427 28.873", "Si 5.765 6.796 28.864", "Si 1.916 8.156 30.769", "Si -0.012 4.069 30.808", "Si -1.934 2.714 19.236", "Si 3.841 4.075 19.235", "Si -0.008 5.435 21.163", "Si 5.766 6.797 21.161", "Si 1.917 8.156 23.084", "Si -0.008 4.074 23.089", "Si -3.858 5.434 25.012", "Si 1.918 6.794 25.008", "Si -1.931 8.154 26.939", "Si -3.859 4.074 26.939", "Si 7.693 5.440 28.833", "Si -1.930 6.789 28.865", "Si 1.920 2.714 30.812", "Si -0.005 9.520 30.741", "Si 1.916 2.714 19.237", "Si -0.009 9.519 19.232", "Si 3.842 5.435 21.161", "Si 1.917 1.353 21.162", "Si -1.933 2.713 23.087", "Si 3.843 4.073 23.086", "Si -0.007 5.433 25.016", "Si 5.767 6.796 25.012", "Si 1.918 8.153 26.931", "Si -0.007 4.071 26.944", "Si -3.860 5.435 28.866", "Si 1.919 6.788 28.854", "Si -1.919 8.147 30.790", "Si -3.864 4.076 30.793", "Si -0.003 5.415 32.749", "Si -1.931 1.362 32.723", "Si 1.969 8.214 34.490", "Si 0.049 4.091 34.727", "Si -3.831 5.163 36.763", "Si 1.780 7.433 36.668", "Si -3.849 5.440 32.717", "Si 1.927 6.758 32.668", "Si -2.012 8.185 34.625", "Si -3.820 4.102 34.651", "Si 0.060 10.673 36.347", "Si -2.186 6.929 36.632", "Si -0.830 9.592 38.268", "Si 3.842 5.419 32.711", "Si 1.921 1.359 32.749", "Si -1.903 2.748 34.647", "Si 3.779 4.131 34.700", "Si 0.068 5.833 36.359", "Si -1.761 1.289 36.512", "Si -0.922 5.868 38.435", "Si -0.014 0.014 32.634", "Si -1.942 6.790 32.725", "Si 1.928 2.628 34.753", "Si -0.027 9.422 34.434", "Ga 3.663 5.842 36.527", "Si -5.750 6.614 36.707", "Si -0.847 2.399 38.333", "Si 3.462 3.841 37.828", "Ti -5.903 4.196 38.691", "Ti -2.704 4.163 39.188", "Si 3.191 4.167 40.133", "Si -0.039 4.121 39.798", "Ti -4.294 4.147 41.905", "Ti -1.006 4.153 42.234", "Si 5.410 4.156 40.953", "Si 4.772 4.158 43.231", "Si 1.627 4.159 42.862", "Si 0.843 9.599 41.251", "Si -0.680 9.590 44.051", "Si -5.235 4.151 44.412", "Ti 1.742 5.851 38.790", "Ti 5.046 5.895 39.131", "Si -4.484 6.005 39.912", "Si -0.038 0.537 39.708", "Ti 3.403 5.992 41.940", "Ti 6.721 5.957 42.236", "Si -2.387 5.988 40.953", "Si -2.944 5.965 43.246", "Si -6.063 5.951 42.849", "Si 0.815 5.975 41.306", "Si -0.693 5.976 44.052", "Si 2.457 5.970 44.425", "Ti 1.721 2.395 38.974", "Ti -2.569 7.829 39.146", "Si 3.220 7.748 39.810", "Si 0.049 7.778 39.646", "Ti -4.304 7.772 41.950", "Ti -0.955 7.790 42.195", "Si -2.380 2.312 40.915", "Si -2.941 2.341 43.227", "Si 1.641 7.793 42.829", "Si 0.780 2.323 41.355", "Si -0.699 2.335 44.061", "Si 2.446 2.336 44.425", "Ti -2.637 4.151 45.067", "Ti 0.674 4.156 45.342", "Si -1.271 9.595 46.347", "Si 3.285 4.155 45.995", "Ti -0.982 4.153 48.172", "Ti 2.318 4.152 48.452", "Si 0.963 9.595 47.184", "Si 0.355 9.595 49.487", "Si 4.950 4.153 49.137", "Si -3.590 4.152 47.574", "Ti 0.709 4.151 51.285", "Ti 3.945 4.152 51.564", "Si -5.112 4.151 50.338", "Si -5.576 4.150 52.676", "Si -1.013 9.594 52.304", "Si -1.940 4.151 50.744", "Si -3.331 4.150 53.500", "Si -0.195 4.150 53.872", "Ti 5.062 5.972 45.068", "Ti 0.679 0.517 45.341", "Si -1.276 5.971 46.352", "Si -4.414 5.966 45.996", "Ti 6.717 5.967 48.173", "Ti -5.380 5.966 48.453", "Si 0.960 5.970 47.185", "Si 0.353 5.967 49.488", "Si -2.751 5.967 49.138", "Si 4.110 5.966 47.575", "Ti 0.708 0.522 51.284", "Ti -3.751 5.964 51.565", "Si 2.586 5.967 50.338", "Si 2.124 5.965 52.676", "Si -1.013 5.965 52.304", "Si 5.758 5.967 50.745", "Si 4.368 5.965 53.500", "Si -0.195 0.521 53.872", "Ti -2.641 7.783 45.059", "Ti 0.682 7.783 45.337", "Si -1.282 2.337 46.358", "Si 3.288 7.785 45.995", "Ti -0.983 7.783 48.171", "Ti 2.321 7.782 48.453", "Si 0.958 2.335 47.184", "Si 0.354 2.337 49.488", "Si -2.748 2.338 49.139", "Si -3.591 7.781 47.575", "Ti 0.707 7.781 51.285", "Ti 3.948 7.780 51.563", "Si 2.588 2.336 50.338", "Si 2.124 2.336 52.676", "Si -1.013 2.336 52.304", "Si -1.942 7.780 50.747", "Si -3.331 7.780 53.500", "Si -0.195 7.780 53.872"]}, "notes_on_the_results": {"warnings": ["On some of the other sites r²SCAN's Fermi level reaches a band edge, which limits their shifts.", "In r²SCAN a site about halfway to the interior of Si differs from the like site there by −0.13 eV, so that reference depends on its depth or its neighbours."]}, "run_times": ["r²SCAN relaxation in our DFT code, 31 runs (230 to 231 atoms): 343 to 837 s each on 16 vCPUs (AMD EPYC).", "search of the dopant's sites with the learned potential PET-MAD (230 atoms): 1,290 s on 16 vCPUs (AMD EPYC).", "r²SCAN single point in our DFT code, 24 runs (2 to 230 atoms): 3 to 1,180 s each on 16 vCPUs (AMD EPYC).", "r²SCAN single point in our DFT code, 7 runs (230 to 460 atoms): 237 to 588 s each on 32 vCPUs (AMD EPYC).", "HSE06 single point in our DFT code, 6 runs (230 atoms): 361 to 764 s each on 60 vCPUs (AMD EPYC, Intel Xeon).", "HSE06 single point in our DFT code, 6 runs (230 atoms): 196 to 268 s each on 32 vCPUs (AMD EPYC).", "r²SCAN relaxation in our DFT code, 4 runs (460 atoms): 425 to 531 s each on 32 vCPUs (AMD EPYC).", "r²SCAN band edges of a bulk crystal in our DFT code, 2 runs (2 atoms): 5 s each on 16 vCPUs (AMD EPYC).", "HSE06 band edges of a bulk crystal in our DFT code (2 atoms): 7 s on 16 vCPUs (AMD EPYC)."]}